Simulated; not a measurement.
{"formula": "Ca2Sb", "space_group": "I4/mmm", "property": "lattice thermal conductivity", "of": {"temperature_K": 300}, "method": {"name": "the phonons' Boltzmann equation with three-phonon, four-phonon and isotope scattering but none by electrons, and wave-like tunnelling between branches, on forces from r²SCAN+rVV10", "program": "The DFT code, phono3py 4.13 and FourPhonon 1.3, with our own scripts for the force constants", "known_error": "In our test of r²SCAN near 300 K on 44 crystals that are bonded in three dimensions, it lay typically 13% above single crystals' measured values and 50% above polycrystals', and one in ten was off by a factor of 2. None of those was a metal or a magnet, or held hydrogen."}, "notes": ["The conductivity is a mean over directions, for the perfect lattice as it is at 0 K, whether or not that survives to this temperature.", "The force constants were fitted to the forces in 108 randomly displaced supercells, without the long-range forces of Born charges, for which the crystal's gap in r²SCAN+rVV10 is too narrow.", "The strongest bonds set the cubic forces' share, which says little of a loosely held atom.", "The carriers' medians are weighted by the heat that each mode carries, and that of the free path needn't be the product of the other two. These medians follow whichever modes still carry the heat, so more scattering can raise them.", "Branches are counted from the lowest at each wavevector.", "The phonons' mesh has 2,250 wavevectors, and a listed mode's share of the heat is that of all its equivalent wavevectors together. The modes nearest Γ also stand for the longer waves that the mesh misses, so their shares, and those of the lowest frequencies, depend on the mesh.", "Tunnelling between branches is in the conductivity, and is left out of the shares of the heat and of the medians.", "The grains' walls are taken to scatter every phonon. The values by axis within one grain have the bulk crystal's tunnelling.", "As calculated, the crystal has no gap, or one of under 0.1 eV. Heat that electrons carry, which is most of a good metal's, is left out, and so is their scattering of phonons.", "An element's sites are numbered in the order in which the structure lists them.", "The heat capacity and the diffusivity too are the vibrations' alone.", "Wavevectors q are in the reciprocal axes of the conventional cell.", "The values leave out spin–orbit coupling."], "caution": "The crystal's structure or ground state is in some doubt; see the notes after the results.", "structure": {"cell": {"a": 4.74, "c": 16.645}, "sites": [["Ca", "4c", 0, 0.5, 0], ["Ca", "4e", 0, 0, 0.1752], ["Sb", "4e", 0, 0, 0.3644]], "relaxed_in": "r²SCAN+rVV10", "starting_structure": "a calculated one from the Materials Project"}, "values": {"conductivity_W_per_m_K": 3.9, "conductivity_by_axis_W_per_m_K": {"a": 4.2, "b": 4.2, "c": 3.1}, "isotopically_pure_conductivity_W_per_m_K": 3.9, "conductivity_in_100_nm_grains_W_per_m_K": 2.8, "conductivity_by_axis_within_one_100_nm_grain_W_per_m_K": {"a": 3.3, "b": 3.3, "c": 1.9}, "frequency_below_which_heat_is_carried_in_100_nm_grains_cm-1": {"50%": 76, "90%": 182}, "percent_of_heat_by_the_lowest_three_branches_in_100_nm_grains": 53, "lattice_thermal_diffusivity_mm2_per_s": 3.0, "isochoric_heat_capacity_MJ_per_m3_K": 1.28, "heat_carriers": {"median_free_path_nm": 20, "median_speed_km_per_s": 2.5, "median_lifetime_ps": 8.3, "percent_of_heat_capacity_that_carries_half_the_heat": 2.8}, "frequency_below_which_heat_is_carried_cm-1": {"50%": 61, "90%": 166}, "percent_of_heat_by_frequency_cm-1": {"0 to 20": 9, "20 to 40": 21, "40 to 60": 19, "60 to 80": 14, "80 to 100": 8, "100 to 120": 5, "120 to 140": 4, "140 to 160": 7, "160 to 180": 4, "180 to 200": 3, "over 200": 5}, "percent_of_heat_by_branch": {"1": 23, "2": 18, "3": 23, "4": 2, "5": 5, "6": 1, "7 to 18": 27}, "modes_that_carry_the_most_heat": [{"branch": 3, "at": "q = (1/15, 0, 1/5)", "equivalent_wavevectors": 8, "frequency_cm-1": 29, "speed_km_per_s": 4.6, "lifetime_ps": 45, "percent_of_heat": 3.2}, {"branch": 3, "at": "q = (0, 0, 1/5)", "equivalent_wavevectors": 2, "frequency_cm-1": 21, "speed_km_per_s": 5.2, "lifetime_ps": 110, "percent_of_heat": 2.5}, {"branch": 3, "at": "q = (1/15, 0, 0)", "equivalent_wavevectors": 4, "frequency_cm-1": 20, "speed_km_per_s": 4.3, "lifetime_ps": 60, "percent_of_heat": 2.3}, {"branch": 1, "at": "q = (1/15, 0, 0)", "equivalent_wavevectors": 4, "frequency_cm-1": 13, "speed_km_per_s": 2.8, "lifetime_ps": 120, "percent_of_heat": 2.0}, {"branch": 1, "at": "q = (1/15, 0, 1/5)", "equivalent_wavevectors": 8, "frequency_cm-1": 18, "speed_km_per_s": 2.9, "lifetime_ps": 51, "percent_of_heat": 1.4}, {"branch": 3, "at": "q = (1/15, 0, 2/5)", "equivalent_wavevectors": 8, "frequency_cm-1": 45, "speed_km_per_s": 4.5, "lifetime_ps": 22, "percent_of_heat": 1.2}, {"branch": 1, "at": "q = (1/15, 1/15, 1/5)", "equivalent_wavevectors": 8, "frequency_cm-1": 21, "speed_km_per_s": 2.6, "lifetime_ps": 58, "percent_of_heat": 1.2}, {"branch": 2, "at": "q = (0, 0, 1/5)", "equivalent_wavevectors": 2, "frequency_cm-1": 11, "speed_km_per_s": 2.8, "lifetime_ps": 170, "percent_of_heat": 1.1}], "heat_capacity_weighted_anharmonic_linewidth_percent_of_frequency": 1.5, "cubic_forces_at_classical_thermal_displacements_percent_of_harmonic": 17, "four_phonon_percent_of_heat_carrying_phonons_scattering": 11, "tunnelling_percent_of_conductivity": 4}, "ground_state": {"method": "r²SCAN+rVV10", "program": "dft", "energy_above_hull_meV_per_atom": 0, "magnetic_order": "none"}, "notes_on_the_results": {"notes": ["The conductivity would be 16% higher without four-phonon scattering, and 1% lower in the relaxation-time approximation.", "Our own correction for the longest sound waves, which phono3py's mesh samples poorly, gives 7% of the conductivity.", "Tunnelling isn't calculated again for the mean values without four-phonon scattering, with one isotope of each element and in grains, but is held at 0.14 W/(m K).", "By the fitted force constants, the lowest optical mode at Γ is 76 cm⁻¹, moving the atoms mostly perpendicular to c, with 91% of its kinetic energy on Sb; and the lowest mode of the waves that double the cell, at the zone-boundary point q = (0, 0, 1), is 42 cm⁻¹, moving the atoms mostly perpendicular to c, with 69% of its kinetic energy on Sb and 31% on Ca (22% on Ca1).", "A separate calculation of its harmonic spectrum, by frozen waves, found no imaginary mode at its own wavevectors.", "The remaining notes are on the crystal's structure and ground state.", "In r²SCAN+rVV10, a gap as narrow as this crystal's is often half the real one, or less."]}, "run_times": {"this_property": ["Drawing of randomly displaced supercells: 1 s on 4 vCPUs (AMD EPYC).", "r²SCAN+rVV10 single point, 112 runs: from 13 s (18 atoms, 36 k-points) to 73 s (30 atoms, 4×4×4 k-mesh) on 16 vCPUs, summing to 52 min.", "phono3py and FourPhonon, phonon Boltzmann transport with three-phonon scattering and randomly sampled four-phonon processes, after a fit of force constants to given forces (6 atoms, 2,250 three-phonon q-points): 2.9 min on 16 vCPUs (AMD EPYC).", "Together these used 15 vCPU-hours."]}}